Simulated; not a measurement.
{"formula": "Fe5GaAl2", "space_group": "I4/mmm", "property": "orbital make-up of the electronic states", "method": {"name": "r²SCAN, with Löwdin's projections of the states", "program": "our DFT code", "known_error": "In our tests on 61 crystals, our DFT code and VASP agreed within 0.05 eV on a centre and 1 point on a share nine times in ten, but another choice of orbitals often changes a share by 10 to 60% of itself, and typically moves a centre by 0.1 eV, or by 0.3 for an early metal's d and 0.7 for a metal's p."}, "notes": ["Our DFT code projects the states on free atoms' orbitals, made orthogonal by Löwdin's method, and our own script averages over energy, so counts and shares are approximate.", "A shell's centre is the mean energy of the middle 80% of its filled states, over all its element's atoms, and its marks are the means around their 10% and 90% points. Its count includes its share of the bonds, so a formally empty shell has one too.", "Energies are from the Fermi level, and states are counted down to −12 eV, or −17 for Ga 4s, Ga 4p and Al 3p. A shell may have gaps between its marks, so its centre is a mean and needn't be a level. Weight in a distant band can pull a mark far out, and the centre too.", "Densities of states are of both spins, and are converged to about 5%, except beside narrow peaks and in dips. Those at the Fermi level are averaged over about 0.1 eV, so beside a steep edge they take in its tail.", "The rest of the states lies in shells that aren't named, such as most elements' outer s, or in no orbital, as between the atoms. Most metals' empty p shells aren't projected on, so their neighbours' counts and shares take in part of that weight.", "The remaining notes are on the crystal's structure and ground state.", "r²SCAN puts the magnetic metals Cr, Fe and Co too low in energy beside many of their compounds, so one that has been made can seem unstable, most of all where that element is among its competing phases.", "r²SCAN can give a metal moments that are too large, or that the real one lacks, and can choose the wrong order."], "structure": {"cell": {"a": 6.108, "c": 5.379}, "sites": [["Fe", "2a", 0, 0, 0], ["Fe", "8f", 0.25, 0.25, 0.25], ["Ga", "2b", 0, 0, 0.5], ["Al", "4c", 0, 0.5, 0]], "relaxed_in": "r²SCAN", "starting_structure": "a calculated one from the Alexandria database"}, "values": {"filled_shells": {"Fe 3d": {"electrons_per_atom": 6.8, "centre_eV": -2.67, "lower_mark_eV": -4.6, "upper_mark_eV": -0.8}, "Ga 4s": {"electrons_per_atom": 1.2, "centre_eV": -7.66, "lower_mark_eV": -10.0, "upper_mark_eV": -3.2}, "Ga 4p": {"electrons_per_atom": 2.6, "centre_eV": -4.1, "lower_mark_eV": -7.5, "upper_mark_eV": -1.2}, "Al 3p": {"electrons_per_atom": 2.6, "centre_eV": -4.08, "lower_mark_eV": -8.0, "upper_mark_eV": -1.1}}, "states_at_the_fermi_level_per_eV_per_atom": 0.7, "mean_states_per_eV_per_atom_in_ranges_from_the_fermi_level": {"−1.5 to 0 eV": 0.75, "−0.3 to 0 eV": 0.62, "0 to 0.3 eV": 0.69, "0 to 1.5 eV": 0.61}, "shares_at_the_fermi_level_percent": {"Fe 3d": 76, "Al 3p": 9, "Ga 4p": 5, "Ga 4s": 1, "the rest": 9}, "states_at_the_fermi_level_per_eV_per_atom_of_its_element": {"Fe 3d": 0.85, "Ga 4s": 0.031, "Ga 4p": 0.26, "Al 3p": 0.26}}, "ground_state": {"method": "r²SCAN", "program": "our DFT code", "energy_above_hull_meV_per_atom": 92, "magnetic_order": "ferromagnetic"}, "notes_on_the_results": {"notes": ["Within 1.5 eV of the Fermi level the density of states, per eV and atom and averaged over about 0.1 eV, is highest (1.22) at the lower end of that range. Within 1.5 eV of the Fermi level it is lowest (0.39) at +1.25 eV."]}, "run_times": {"this_property": ["Our DFT code, r²SCAN single point with density of states (8 atoms, 9×9×9 k-mesh, 16×16×16 k-mesh for the density of states, spin-polarised): 29 s on 16 vCPUs (AMD EPYC)."]}}